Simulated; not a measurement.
{"formula": "ZnO", "space_group": "P6_3mc", "property": "point defect", "of": {"defect": "interstitial O"}, "method": {"name": "HSE06 supercell at one k-point, with the atoms relaxed from where r²SCAN left them after a search in PBEsol, and corrected for its size, with r²SCAN's changes of energy in a larger supercell of 140 atoms", "program": "VASP 6.6.1, with our DFT code for the band gap and the permittivities, and pydefect 0.10.1 for the correction", "known_error": "This sort of defect wasn't checked systematically, but donors' levels deeper than 0.1 eV were 0.3 eV from measured ones on average, and anion vacancies' 0.5 eV; those tests had no larger supercell and no relaxation in the hybrid."}, "notes": ["Charges from +2 to −2 were calculated, in a supercell of 72 atoms whose images lie 9.7 Å apart. There, at one mean-value k-point, away from Γ, VASP relaxed 20 defect structures with PBEsol, and then, with r²SCAN, the best at each charge that the defect held. A relaxation stops, often at its first step in the second functional, once it is predicted to gain under 4 meV more in the first or 8 meV in the second, and that gain is counted. One that runs out of steps may have up to 50 meV left. The size correction (after Kumagai and Oba) uses a static permittivity of 8.8 to 9.7 by axis.", "Each charge's spin was chosen in PBEsol, at a k-point that splits degenerate levels, so a higher one may be the true one. Only the nearest neighbours are listed, so longer bonds may be left out.", "The remaining notes are on the crystal's structure and ground state.", "The gap of an oxide of Zn, Cd, In or tetravalent Sn in r²SCAN is often half the real one."], "caution": "Some of these results are doubtful; see the notes after them.", "values": {"host_band_gap_eV": 2.53, "stable_charges": [1, 0], "further_charges_may_be_stable": true, "transition_levels": [{"charges": "+1/0", "above_valence_band_eV": 0.6, "below_conduction_band_eV": 1.93}], "capture_of_a_carrier": {"charge_before": 1, "captures": "electron", "zero_phonon_line_eV": 1.93, "relaxation_energy_eV": 1.2, "mean_phonon_energy_meV": 101, "huang_rhys_factor": 11.9, "classical_barrier_to_nonradiative_capture_eV": 0.11, "emission_peak_if_radiative_eV": null, "emission_width_at_300_K_eV": null}}, "structure": {"cell": {"a": 3.235, "c": 5.212}, "sites": [["Zn", "2b", "1/3", "2/3", 0], ["O", "2b", "1/3", "2/3", 0.3795]], "relaxed_in": "r²SCAN", "starting_structure": "a measured one from the Crystallography Open Database"}, "ground_state": {"method": "r²SCAN", "program": "our DFT code", "energy_above_hull_meV_per_atom": 0, "magnetic_order": "none"}, "notes_on_the_results": {"notes": ["VASP then relaxed the perfect cell and six of the defect's structures in HSE06, on the same lattice. The perfect cell's atoms hardly moved. The valence-band top is the perfect cell's highest level, moved by r²SCAN's step from its k-point to the true top, and the gap of 2.5 eV is HSE06's by our DFT code.", "With r²SCAN, VASP also relaxed the states that are stable or nearly so in a larger supercell, of 140 atoms whose images lie 12.4 Å apart, and corrected them likewise. That changed their energies by −0.09 eV at +1, −0.08 eV at 0, −0.13 eV at −1 and −0.31 eV at −2. HSE06 wasn't run in that cell, and its energies at those charges are given the same changes.", "As the Fermi level rises through the gap, the defect's charge goes from +1 to 0. (+1/0) lies 0.60 eV above the valence-band top and 1.93 eV below the conduction-band bottom. No negative state was found to be stable in the gap (though the crossing (0/−2) lies only 0.15 eV inside the conduction band).", "Counting from the valence-band top, the study from r²SCAN's energies, in the same gap, has (0/−2) at 2.47 eV.", "At a charge of 0, it has 1 O at 1.46 Å, and one O atom has moved 0.7 Å away from it. At a charge of +1, with one unpaired electron and 83% of the atoms' spin on two O, it has 1 O at 1.32 Å.", "At a charge of −2 it can rearrange, but the best such structure that was found misses being stable by 0.30 eV where it comes nearest: it has 6 Zn at 1.97 to 2.32 Å.", "At a charge of +2 the run of a structure that isn't among the stable ones in r²SCAN didn't finish soundly, and is left out.", "The defect's own relaxation in HSE06 gained 0.39 eV at +1, 0.03 eV at 0, 0.14 eV at −1 and 0.02 eV at −2.", "At a charge of +1 the defect can capture an electron from the conduction-band bottom, which frees 1.93 eV. The atoms then move, by 2.5 amu^½ Å in mass-weighted distance, and give 1.20 eV to phonons, so the emission peaks at 0.73 eV. Of that relaxation, 0.27 eV is the correction for the cell's size, mostly for the ions' polarisation beyond it. The motion and its forces are only those within the cell. By the forces that set off that motion, the phonons' mean energy is 101 meV, and so the Huang–Rhys factor is 12. That makes the band 0.82 eV wide at half its height in the cold, and 0.84 eV at 300 K. The two states' parabolas cross 0.11 eV up, which is the classical barrier to capture without light. Any error in HSE06's gap passes into these energies. Stiff modes rule the phonons' mean energy, so the Huang–Rhys factor is a lower bound. By these energies so much of what the capture frees goes to phonons that it would hardly give light, so its peak and width are only for information. In our one test, HSE06 put the emission of C in GaN 0.6 eV too low.", "HSE06 often makes so wide a gap too narrow, by a few tenths of an eV or, in the widest, by over 2 eV, so levels may lie further from one edge or both than is given, and one just inside the true gap may be missed."]}, "run_times": {"this_property": ["Our DFT code, r²SCAN single point (4 atoms, 245 k-points): 4 s on 4 vCPUs (Intel Xeon Platinum 8488C).", "Our DFT code, HSE06 single point with band energies (4 atoms, 405 k-points, bands at 1 k-point): 16 s on 16 vCPUs (AMD EPYC).", "Our DFT code, r²SCAN single point with band energies (4 atoms, 486 k-points, bands at 4 k-points): 6 s on 4 vCPUs (Intel Xeon Platinum 8488C).", "Our DFT code, r²SCAN DFPT Γ-point phonons, permittivity and Born charges with their ground state (4 atoms, 600 k-points, 600-point k-mesh for the density and further k-points of its own for the field's response): 44 s on 4 vCPUs (Intel Xeon).", "pydefect, finite-size charge corrections, 33 runs: 2 to 5 s each on 4 vCPUs, summing to 84 s.", "Its runs, timed or not, include those on the perfect crystal, and the semilocal search for the defect's structures."]}}